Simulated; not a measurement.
{"formula": "Y11Co4In9", "space_group": "Cmmm", "property": "orbital make-up of the electronic states", "method": {"name": "r²SCAN, with Löwdin's projections of the states", "program": "our DFT code", "known_error": "In our tests on 61 crystals, our DFT code and VASP agreed within 0.05 eV on a centre and 1 point on a share nine times in ten, but another choice of orbitals often changes a share by 10 to 60% of itself, and typically moves a centre by 0.1 eV, or by 0.3 for an early metal's d and 0.7 for a metal's p."}, "notes": ["Our DFT code projects the states on free atoms' orbitals, made orthogonal by Löwdin's method, and our own script averages over energy, so counts and shares are approximate.", "A shell's centre is the mean energy of the middle 80% of its filled states, over all its element's atoms, and its marks are the means around their 10% and 90% points. Its count includes its share of the bonds, so a formally empty shell has one too.", "Energies are from the Fermi level, and states are counted down to −12 eV, or −17 for Y 4d, In 5s and In 5p. A shell may have gaps between its marks, so its centre is a mean and needn't be a level. Weight in a distant band can pull a mark far out, and the centre too.", "Densities of states are of both spins, and are converged to about 5%, except beside narrow peaks and in dips. Those at the Fermi level are averaged over about 0.1 eV, so beside a steep edge they take in its tail.", "The rest of the states lies in shells that aren't named, such as most elements' outer s, or in no orbital, as between the atoms. Most metals' empty p shells aren't projected on, so their neighbours' counts and shares take in part of that weight.", "The d shell of Y is wide enough to take in part of the neighbours' states, so its weight in the filled states and at the Fermi level can be too high.", "These states are calculated without spin–orbit coupling, which would split In 5p.", "The remaining notes are on the crystal's structure and ground state.", "r²SCAN puts the magnetic metals Cr, Fe and Co too low in energy beside many of their compounds, so one that has been made can seem unstable, most of all where that element is among its competing phases.", "r²SCAN can give a metal moments that are too large, or that the real one lacks, and can choose the wrong order."], "caution": "The crystal's structure or ground state is in some doubt; see the notes after the results.", "values": {"filled_shells": {"Y 4d": {"electrons_per_atom": 2.1, "centre_eV": -1.99, "lower_mark_eV": -5.2, "upper_mark_eV": -0.4}, "Co 3d": {"electrons_per_atom": 7.8, "centre_eV": -2.26, "lower_mark_eV": -3.3, "upper_mark_eV": -1.2}, "In 5s": {"electrons_per_atom": 1.1, "centre_eV": -5.93, "lower_mark_eV": -7.4, "upper_mark_eV": -3.3}, "In 5p": {"electrons_per_atom": 2.3, "centre_eV": -2.21, "lower_mark_eV": -5.1, "upper_mark_eV": -0.7}}, "states_at_the_fermi_level_per_eV_per_atom": 0.49, "mean_states_per_eV_per_atom_in_ranges_from_the_fermi_level": {"−1.5 to 0 eV": 0.72, "−0.3 to 0 eV": 0.47, "0 to 0.3 eV": 0.57, "0 to 1.5 eV": 0.72}, "shares_at_the_fermi_level_percent": {"Y 4d": 57, "In 5p": 21, "Co 3d": 11, "In 5s": 2, "the rest": 8}, "states_at_the_fermi_level_per_eV_per_atom_of_its_element": {"Y 4d": 0.61, "Co 3d": 0.33, "In 5s": 0.032, "In 5p": 0.28}}, "structure": {"cell": {"a": 14.357, "b": 21.543, "c": 3.713}, "sites": [["Y", "2a", 0, 0, 0], ["Y", "4g", 0.3051, 0, 0], ["Y", "4i", 0, 0.1614, 0], ["Y", "4i", 0, 0.3688, 0], ["Y", "8p", 0.2496, 0.1676, 0], ["Co", "8q", 0.1443, 0.4037, 0.5], ["In", "2c", 0.5, 0, 0.5], ["In", "8q", 0.107, 0.2617, 0.5], ["In", "8q", 0.1464, 0.0719, 0.5]], "relaxed_in": "r²SCAN", "starting_structure": "a calculated one from the Alexandria database"}, "ground_state": {"method": "r²SCAN", "program": "our DFT code", "energy_above_hull_meV_per_atom": 12, "magnetic_order": "ferromagnetic", "kind_of_order_is_decided_in_this_method": false}, "notes_on_the_results": {"notes": ["Within 1.5 eV of the Fermi level the density of states, per eV and atom and averaged over about 0.1 eV, is highest (1.45) at the lower end of that range. Within 1.5 eV of the Fermi level it is lowest (0.45) at −0.55 eV.", "The remaining notes are on the crystal's structure and ground state.", "The magnetic order is undecided, since the lowest states are too close to rank with confidence."]}, "run_times": {"this_property": ["Our DFT code, r²SCAN single point with density of states (24 atoms, 90 k-points, 648-point k-mesh for the density of states, spin-polarised): 4.9 min on 16 vCPUs (AMD EPYC)."]}}